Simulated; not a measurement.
{"reaction": "SnMe3(NEt2) → SnHMe3 + EtN=CHMe", "what": "β-Hydride elimination from NEt2 in (diethylamido)trimethyltin, in the gas", "ligands": {"Me": "methyl", "NEt2": "diethylamido"}, "about": "Each species is calculated as one uncharged molecule in vacuum, in its lowest form found, whatever its form in a real solid, liquid or vapour. Molecules are chosen to fill series, and some have never been made.", "series": ["β-Hydride elimination from NEt2 in MMe3(NEt2), in the gas", "β-Hydride elimination from X in SnMe3X, in the gas", "β-Hydride elimination from NEt2 in Sn(NEt2)Z3, in the gas"], "method": {"program": "The DFT code, in Gaussian basis sets, with all electrons and scalar relativity (X2C).", "structures": "Shapes, conformers and spins were searched with the learned potential OrbMol-v2. The lowest few of each spin were then relaxed in PBE0-D3(BJ), which also gave the harmonic vibrations. That used x2c-TZVPPall on C and H, and the energies' basis on other atoms.", "energies": "Single points on those structures, each with a search for lower electronic states, in x2c-TZVPPall (quadruple zeta from K on) with added diffuse functions, and with no counterpoise correction. Open shells are unrestricted, and so is a singlet where that lowers it. Each species has the spin that is lowest in ωB97M-V, which is the main method. ωB97M(2) is a double hybrid.", "CCSD(T)": "On restricted Hartree–Fock orbitals, in x2c-TZVPPall, plus MP2's change on going to x2c-QZVPPall with added diffuse functions. Hf to Hg instead have cc-pwCVTZ-PP and cc-pwCVQZ-PP, with core potentials. The valence is correlated, with any shells just under it, and the rest is frozen. It isn't extrapolated to a complete basis.", "thermal_terms": "An ideal gas at 1 bar, of rigid rotors with PBE0-D3(BJ)'s unscaled harmonic vibrations. The entropy of modes under about 100 cm⁻¹ is damped by Grimme's formula. Only one conformer counts, so entropies and free energies of floppy molecules are rough. All the methods share these terms, and the spin–orbit shift.", "charges_and_bond_orders": "Intrinsic charges and spin populations come from the DFT code's own form of intrinsic atomic orbitals, and bond orders are Wiberg–Mayer indices in similar orbitals.", "spin_orbit_coupling": "Its shift is that of self-consistent two-component PBE0, in a triple-zeta basis with spin–orbit core potentials on heavy atoms. A light degenerate radical has its first-order lowering instead, and a free F, Cl or Br atom has its hydride's shift plus that lowering (an atom's from the DFT code's built-in PBE atom)."}, "check_against_measurements": "This kind of step is unchecked, as the check had no such case. On 16 measured enthalpies of reductive elimination (of H2, CH4, SiH4 or a halogen, mostly from groups 13 and 14), ωB97M-V is off by a mean of 11 kJ/mol (3.7%), and passes the marks that were set beforehand.", "check_of_the_search": "Of 139 random reactions that were searched again, with 2.5 times the effort and other random starts, 0 of 263 species and 2 of 32 saddles came out over 4 kJ/mol lower. The largest fall in a barrier was 41 kJ/mol (13%). The reaction enthalpies moved by a mean of 0.1 kJ/mol (0.04%). That leaves out 1 whose repeat hadn't ended.", "products_less_reactants": {"enthalpy_at_298_K_kJ_per_mol": {"ωB97M-V": 72.2, "PBE0-D3(BJ)": 76.5, "r²SCAN-D4": 69.8, "ωB97M(2)": 73.4, "CCSD(T)": 74.2}, "agreement": "The 5 values agree on its sign. They span 7 kJ/mol, or 9% of ωB97M-V's.", "its_parts_kJ_per_mol": {"ωB97M-V electronic energy": 89.5, "spin–orbit shift": -0.1, "PBE0-D3(BJ) zero-point energy": -17.8, "heating to 298 K": 0.6}, "PBE0-D3(BJ)_entropy_at_298_K_J_per_mol_K": 177, "ωB97M-V_Gibbs_energy_at_1_bar_kJ_per_mol": {"298 K": 20, "500 K": -18, "700 K": -56}, "D3(BJ)_dispersion's_part_of_PBE0's_value_kJ_per_mol": 23.8}, "barrier": {"path": "One step, in the reactant's spin, in which a hydrogen moves from the ligand's β carbon to the centre, through a four-membered ring. No other mechanism was searched, and one may be faster.", "search": "It's the lowest found in 24 tries with the learned potential OrbMol-v2, refined in PBE0-D3(BJ). Only the potential's own saddle, which lies close by, was followed downhill to both sides.", "check_against_measurements": "This reaction counts as unchecked, as the check had too few cases like it. A check on 9 measured activation energies (of β-hydride elimination from alkyls of B, Al and Ga, and of the decay of SiH4, Si2H6 and GeH4) missed its marks, as only 5 gave a saddle in PBE0. With ωB97M-V added for such saddles, 9 of the same cases give one, and ωB97M-V is off by a mean of 10 kJ/mol (6.3%), and most on Si2H6, whose saddle lies under its products. Its changes between like molecules are 83% off, and too few are clear for a verdict.", "from_the_separate_reactants_to_the_saddle_without_tunnelling": {"enthalpy_at_298_K_kJ_per_mol": {"ωB97M-V": 244.7, "PBE0-D3(BJ)": 235.1, "r²SCAN-D4": 221.0, "ωB97M(2)": 247.4, "CCSD(T)": 246.7}, "agreement": "The 5 values agree on its sign. They span 26 kJ/mol, or 11% of ωB97M-V's.", "its_parts_kJ_per_mol": {"ωB97M-V electronic energy": 262.2, "spin–orbit shift": 0.0, "PBE0-D3(BJ) zero-point energy": -16.6, "heating to 298 K": -1.0}, "PBE0-D3(BJ)_entropy_at_298_K_J_per_mol_K": -8, "ωB97M-V_Gibbs_energy_at_1_bar_kJ_per_mol": {"298 K": 247, "500 K": 247, "700 K": 247}, "D3(BJ)_dispersion's_part_of_PBE0's_value_kJ_per_mol": 2.2}, "saddle_in_PBE0-D3(BJ)": {"imaginary_wavenumber_cm⁻¹": 842, "breaking": [{"bond": "C–H", "length_Å": 1.484, "order": 0.4}, {"bond": "Sn–N", "length_Å": 2.448, "order": 0.26}], "forming": [{"bond": "Sn–H", "length_Å": 1.952, "order": 0.35}], "moving_hydrogen's_intrinsic_charge_e": -0.14, "centre's_intrinsic_charge_e": 1.28, "atoms_Å": "Sn 0.000 0.000 0.000; C -1.837 1.052 0.286; H -2.663 0.377 0.492; H -2.033 1.604 -0.634; H -1.733 1.764 1.103; C 1.421 1.477 -0.747; H 1.423 2.358 -0.105; H 1.145 1.773 -1.762; H 2.424 1.050 -0.767; C 0.184 -1.649 -1.348; H 0.971 -2.312 -0.987; H -0.751 -2.204 -1.363; H 0.443 -1.299 -2.347; C -2.928 -1.984 2.112; C -1.633 -1.361 2.592; N -0.558 -1.681 1.690; C 0.681 -1.357 2.088; C 1.111 -1.219 3.525; H -3.762 -1.722 2.766; H -3.170 -1.657 1.099; H -2.833 -3.071 2.086; H -1.769 -0.267 2.699; H -1.430 -1.727 3.608; H 0.999 0.033 1.676; H 1.466 -1.808 1.474; H 2.146 -0.884 3.587; H 0.481 -0.527 4.081; H 1.035 -2.205 3.996"}}, "rates": {"method": "Transition-state theory for this one path, with no tunnelling or recrossing. It's capped where the step or its reverse would outrun the collisions of hard spheres 5 Å across. It's the forward rate alone, in the high-pressure limit, so a small molecule at a reactor's pressure can be far slower, and a surface far faster. The rates aren't checked against measurements, and an error of 10 kJ/mol changes one 8-fold at 300 °C. The methods share their entropies, whose error can be tenfold too, and isn't in the spread.", "200 °C": {"log10_of_the_rate_per_s": {"ωB97M-V": -14.3, "PBE0-D3(BJ)": -13.2, "r²SCAN-D4": -11.7, "ωB97M(2)": -14.6, "CCSD(T)": -14.5}, "spread_across_methods_in_powers_of_ten": 2.9, "in_ωB97M-V": {"set_by": "the saddle", "ΔH_kJ_per_mol": 245, "log10_of_the_prefactor_of_exp(−ΔH/RT)_per_s": 12.7}}, "300 °C": {"log10_of_the_rate_per_s": {"ωB97M-V": -9.4, "PBE0-D3(BJ)": -8.6, "r²SCAN-D4": -7.3, "ωB97M(2)": -9.7, "CCSD(T)": -9.6}, "spread_across_methods_in_powers_of_ten": 2.4, "in_ωB97M-V": {"set_by": "the saddle", "ΔH_kJ_per_mol": 245, "log10_of_the_prefactor_of_exp(−ΔH/RT)_per_s": 12.9}}, "400 °C": {"log10_of_the_rate_per_s": {"ωB97M-V": -6.0, "PBE0-D3(BJ)": -5.3, "r²SCAN-D4": -4.2, "ωB97M(2)": -6.2, "CCSD(T)": -6.2}, "spread_across_methods_in_powers_of_ten": 2.0, "in_ωB97M-V": {"set_by": "the saddle", "ΔH_kJ_per_mol": 245, "log10_of_the_prefactor_of_exp(−ΔH/RT)_per_s": 13.0}}}, "species": [{"species": "SnMe3(NEt2)", "name": "(diethylamido)trimethyltin", "formula": "C7H19NSn", "spin": "singlet", "starts_relaxed": {"by the learned potential": 36, "by DFT, until clearly higher": 3}, "in_PBE0-D3(BJ)": {"bonds_to_the_centre": [{"ligand": "Me", "count": 3, "distances_Å": {"Sn–C": 2.143}, "bond_order": 0.87, "relaxed_force_constant_N_per_m": 214, "ligand's_intrinsic_charge_e": -0.28}, {"ligand": "NEt2", "count": 1, "distances_Å": {"Sn–N": 2.054}, "bond_order": 0.78, "relaxed_force_constant_N_per_m": 245, "ligand's_intrinsic_charge_e": -0.38}], "angles_degrees": {"C–Sn–C": [110, 111], "C–Sn–N": [106, 109, 110]}, "centre's_charge_e": {"intrinsic": 1.25, "Bader": 1.74}, "dipole_moment_D": 0.64, "highest_filled_level_eV": -5.65, "orbital_gap_eV": 5.31, "zero_point_energy_kJ_per_mol": 646.6, "entropy_at_298_K_J_per_mol_K": 523, "strongest_harmonic_infrared_bands_[cm⁻¹,km/mol]": [[775, 134], [1226, 73], [2932, 76], [2986, 127], [3108, 94]], "atoms_Å": "Sn 0.000 0.000 0.000; C -1.849 0.072 -1.082; H -2.292 -0.924 -1.100; H -1.671 0.399 -2.107; H -2.549 0.759 -0.609; C 0.615 1.970 0.609; H -0.123 2.406 1.281; H 0.723 2.620 -0.260; H 1.571 1.916 1.129; C 1.505 -0.955 -1.190; H 2.448 -1.021 -0.647; H 1.185 -1.961 -1.463; H 1.667 -0.382 -2.103; C -2.246 -0.021 2.475; C -0.918 -0.669 2.810; N -0.249 -1.204 1.646; C 0.859 -2.075 1.977; C 2.070 -1.406 2.619; H -2.761 0.291 3.385; H -2.118 0.873 1.859; H -2.889 -0.715 1.931; H -0.306 0.059 3.370; H -1.099 -1.501 3.506; H 1.181 -2.593 1.069; H 0.489 -2.859 2.654; H 2.853 -2.138 2.832; H 2.495 -0.647 1.956; H 1.808 -0.917 3.559"}}, {"species": "SnHMe3", "name": "hydridotrimethyltin", "formula": "C3H10Sn", "spin": "singlet", "starts_relaxed": {"by the learned potential": 16, "by DFT, until clearly higher": 1}, "in_PBE0-D3(BJ)": {"bonds_to_the_centre": [{"ligand": "H", "count": 1, "distances_Å": {"Sn–H": 1.722}, "bond_order": 0.92, "relaxed_force_constant_N_per_m": 208, "ligand's_intrinsic_charge_e": -0.17}, {"ligand": "Me", "count": 3, "distances_Å": {"Sn–C": 2.146}, "bond_order": 0.89, "relaxed_force_constant_N_per_m": 214, "ligand's_intrinsic_charge_e": -0.29}], "angles_degrees": {"C–Sn–C": [110], "C–Sn–H": [109]}, "centre's_charge_e": {"intrinsic": 1.03, "Bader": 1.55}, "dipole_moment_D": 0.58, "highest_filled_level_eV": -7.83, "orbital_gap_eV": 7.56, "zero_point_energy_kJ_per_mol": 300.8, "entropy_at_298_K_J_per_mol_K": 370, "strongest_harmonic_infrared_bands_[cm⁻¹,km/mol]": [[513, 147], [765, 155], [787, 101], [1889, 217], [3155, 43]], "atoms_Å": "Sn 0.000 0.000 0.000; H -1.042 -1.278 0.495; C 1.783 -0.826 -0.864; H 2.446 -0.023 -1.187; H 1.535 -1.443 -1.728; H 2.308 -1.441 -0.134; C -1.004 1.217 -1.455; H -1.919 1.633 -1.033; H -0.357 2.038 -1.764; H -1.262 0.625 -2.333; C 0.515 1.197 1.705; H -0.380 1.625 2.156; H 1.028 0.592 2.452; H 1.176 2.009 1.400"}}, {"species": "EtN=CHMe", "name": "N-ethylethanimine", "formula": "C4H9N", "smiles": "CC=NCC", "spin": "singlet"}], "run_times": ["search over shapes, conformers and spins, with the learned potential OrbMol-v2, 3 runs (14 to 28 atoms): 39 to 381 s each on 4 vCPUs (AMD EPYC).", "PBE0-D3(BJ) relaxations and vibrations, in the DFT code (28 atoms): 289 s on 16 vCPUs (AMD EPYC).", "single points in four functionals, with PBE0's charges and bond orders, in the DFT code, 2 runs (28 atoms): 148 to 164 s each on 16 vCPUs (AMD EPYC).", "PBE0-D3(BJ) relaxations and vibrations, in the DFT code, 2 runs (14 atoms): 23 to 156 s each on 4 vCPUs (AMD EPYC).", "single points in four functionals, with PBE0's charges and bond orders, in the DFT code, 2 runs (14 atoms): 47 to 93 s each on 4 vCPUs (AMD EPYC).", "PBE0 single points without and with spin–orbit coupling, in the DFT code, 2 runs (28 atoms): 27 to 28 s each on 8 vCPUs (AMD EPYC).", "CCSD(T) in a triple-zeta basis, and MP2 in a quadruple-zeta one, in the DFT code, 2 runs (28 atoms): 30 to 36 s each on one H200.", "PBE0 single points without and with spin–orbit coupling, in the DFT code, 2 runs (14 atoms): 5 to 12 s each on 4 vCPUs (AMD EPYC).", "CCSD(T) in a triple-zeta basis, and MP2 in a quadruple-zeta one, in the DFT code, 2 runs (14 atoms): 19 to 51 s each on 16 vCPUs (AMD EPYC).", "search for the saddle point, with the learned potential OrbMol-v2 (28 atoms): 939 s on 4 vCPUs (AMD EPYC).", "PBE0-D3(BJ) saddle search and vibrations, in the DFT code (28 atoms): 296 s on 16 vCPUs (AMD EPYC)."]}